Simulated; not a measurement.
{"formula": "Mn3PtTe8", "space_group": "R-3m", "property": "Bader charges", "method": {"name": "r²SCAN+rVV10, with Bader's analysis of the density", "program": "our DFT code", "known_error": "In our tests on over 100 crystals, our DFT code's and VASP's mean charges of an element differed by 0.01 e in the median, and by about 0.3 e at most, in perchlorates, where our DFT code's match a calculation with all the electrons."}, "notes": ["Sites are numbered by element in the order of the structure's list, and are given only where an element's atoms differ by 0.05 e or more.", "A Bader charge is not an oxidation state: in a salt it's usually smaller, and in an alloy it also counts how the atoms share the space.", "Our own script averages the atoms' charges, and gives any maximum of the density on a bond between two like atoms of a non-metal or metalloid to those atoms.", "Electrons between the atoms, as in an electride, count as an atom's unless the density has a maximum there.", "The values leave out spin–orbit coupling.", "The remaining notes are on the crystal's structure and ground state.", "r²SCAN+rVV10 can give a metal moments that are too large, or that the real one lacks, and can choose the wrong order."], "structure": {"cell": {"a": 7.774, "c": 18.574}, "sites": [["Mn", "9d", 0.5, 0, 0.5], ["Pt", "3b", 0, 0, 0.5], ["Te", "6c", 0, 0, 0.2487], ["Te", "18h", 0.168, 0.832, 0.0856]], "relaxed_in": "r²SCAN+rVV10", "starting_structure": "a calculated one from the Alexandria database"}, "values": {"mean_charges_e": {"Mn": 0.85, "Pt": -0.38, "Te": -0.27}, "charges_of_unlike_sites_e": {"Te1": -0.43, "Te2": -0.22}, "mean_basin_volumes_Å3": {"Mn": 12.3, "Pt": 20.0, "Te": 33.4}}, "ground_state": {"method": "r²SCAN+rVV10", "program": "our DFT code", "energy_above_hull_meV_per_atom": 36, "magnetic_order": "ferromagnetic"}, "run_times": {"this_property": ["Our DFT code, r²SCAN+rVV10 single point with Bader charges (12 atoms, 400 k-points, spin-polarised): 58 s on 16 vCPUs (AMD EPYC)."]}}